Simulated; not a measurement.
{"formula": "LaScC", "space_group": "Pmmn", "property": "electric field gradients and quadrupole couplings", "method": {"name": "r²SCAN+rVV10", "program": "dft", "known_error": "In our tests on 74 crystals, 83 quadrupole couplings of various elements lay typically 10% from the measured ones, and within 25% four times in five, though small ones can be far off."}, "notes": ["The gradients are for atoms at rest. Vzz is the tensor's principal value of largest size. A coupling is the size of eQVzz/h, for the isotope's tabulated quadrupole moment Q (Stone, IAEA, INDC(NDS)-0833, 2021)."], "caution": "Some of these results are doubtful; see the notes after them.", "structure": {"origin_choice": 2, "cell": {"a": 3.548, "b": 4.616, "c": 8.433}, "sites": [["La", "2a", 0.25, 0.25, 0.18], ["Sc", "2a", 0.25, 0.25, 0.572], ["C", "2b", 0.25, 0.75, 0.6044]], "relaxed_in": "r²SCAN+rVV10", "starting_structure": "a calculated one from the Alexandria database"}, "values": {"sites": {"La": {"Vzz_1e21_V_per_m2": -13.5, "asymmetry": 0.42, "isotope": "139La", "quadrupole_coupling_size_MHz": 67.0, "highest_NQR_line_MHz": 14.1}, "Sc": {"Vzz_1e21_V_per_m2": -5.99, "asymmetry": 0.24, "Vzz_axis": "along b (towards a neighbouring C)", "isotope": "45Sc", "quadrupole_coupling_size_MHz": 31.9, "highest_NQR_line_MHz": 6.79}, "C": {"Vzz_1e21_V_per_m2": -0.6, "asymmetry": 0.8}}}, "ground_state": {"method": "r²SCAN+rVV10", "program": "dft", "energy_above_hull_meV_per_atom": 50, "magnetic_order": "none"}, "notes_on_the_results": {"notes": ["At La and C, a coarser mesh of k-points may change the gradient by up to a quarter, or by 0.04 × 10²¹ V/m² where it is small.", "Where the asymmetry is near 1, Vzz's sign and axis say little."]}, "run_times": {"this_property": ["r²SCAN+rVV10 single point with electric field gradients, 2 runs (6 atoms): 9 s (1,300 k-points) and 13 s (2,856 k-points) on 16 vCPUs (AMD EPYC)."]}}